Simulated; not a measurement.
{"formula": "K2CoSe2", "space_group": "Ibam", "property": "altermagnetism and spin splitting", "method": {"name": "r²SCAN+rVV10", "program": "dft", "known_error": "Its classing of a given order agreed with a second analysis for all 137 antiferromagnets in our tests, so it is as sure as the calculated order and structure."}, "notes": ["The remaining notes are on the crystal's structure and ground state.", "Without a U, the gap in r²SCAN+rVV10 of a compound with moments on an open d shell can be several times too narrow.", "r²SCAN+rVV10 can choose the wrong magnetic order, or give one to a crystal that really has none."], "structure": {"cell": {"a": 6.852, "b": 13.048, "c": 6.302}, "sites": [["K", "8j", 0.1692, 0.3551, 0], ["Co", "4a", 0, 0, 0.25], ["Se", "8j", 0.1871, 0.1033, 0]], "relaxed_in": "r²SCAN+rVV10", "starting_structure": "a calculated one from the Materials Project"}, "values": {"is_altermagnet": false, "largest_spin_moment_within_a_sphere_μB": 2.28}, "ground_state": {"method": "r²SCAN+rVV10", "program": "dft", "energy_above_hull_meV_per_atom": 0, "magnetic_order": "antiferromagnetic"}, "notes_on_the_results": {"notes": ["In the calculated order, spins are opposed in all of the Co–Co pairs at 3.15 Å. The real crystal's pattern can be another.", "It isn't an altermagnet, since an inversion takes one spin's atoms to the other's, which makes the two spins' bands the same at every k-point. None of the orders that were searched is one."]}}